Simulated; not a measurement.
{"formula": "Ba3MgRu2O9", "space_group": "P6_3/mmc", "property": "orbital make-up of the electronic states", "method": {"name": "r²SCAN, with Löwdin's projections of the states", "program": "our DFT code", "known_error": "In our tests on 61 crystals, our DFT code and VASP agreed within 0.05 eV on a centre and 1 point on a share nine times in ten, but another choice of orbitals often changes a share by 10 to 60% of itself, and typically moves a centre by 0.1 eV, or by 0.3 for an early metal's d and 0.7 for a metal's p."}, "notes": ["Our DFT code projects the states on free atoms' orbitals, made orthogonal by Löwdin's method, and our own script averages over energy, so counts and shares are approximate.", "A shell's centre is the mean energy of the middle 80% of its filled states, over all its element's atoms, and its marks are the means around their 10% and 90% points. Its count includes its share of the bonds, so a formally empty shell has one too.", "What a shell has below the lowest energy that is counted, as in the 2s bands of N, O and F, is left out, so its count can be short.", "Energies are from the valence-band top, and states are counted down to −12 eV, or −17 for Ba 5p. A shell may have gaps between its marks, so its centre is a mean and needn't be a level. Weight in a distant band can pull a mark far out, and the centre too.", "The shares of the highest filled and the lowest empty state are means over any states that are degenerate with them. Those within 0.3 eV can differ, since a flatter band nearby can outweigh that state.", "The rest of the states lies in shells that aren't named, such as most elements' outer s, or in no orbital, as between the atoms. Most metals' empty p shells aren't projected on, so their neighbours' counts and shares take in part of that weight.", "The empty d shell of Ba is projected on for the shares, and not for the counts.", "The d shell of Ba is wide enough to take in part of the neighbours' states, so its weight in the filled states can be too high.", "These states are calculated without spin–orbit coupling, which would split Ba 5p.", "The remaining notes are on the crystal's structure and ground state.", "r²SCAN can choose the wrong magnetic order, or give one to a crystal that really has none."], "caution": "The crystal's structure or ground state is in some doubt; see the notes after the results.", "values": {"filled_shells": {"Ba 5p": {"electrons_per_atom": 5.9, "centre_eV": -11.16, "lower_mark_eV": -11.4, "upper_mark_eV": -10.0}, "Ru 4d": {"electrons_per_atom": 5.6, "centre_eV": -4.15, "lower_mark_eV": -6.0, "upper_mark_eV": -0.2}, "O 2p": {"electrons_per_atom": 5.1, "centre_eV": -2.81, "lower_mark_eV": -5.5, "upper_mark_eV": -0.9}}, "shares_within_0.3_eV_of_the_valence_band_top_percent": {"O 2p": 54, "Ru 4d": 41, "Ba 5d": 3, "the rest": 3}, "shares_within_0.3_eV_of_the_conduction_band_bottom_percent": {"Ru 4d": 60, "O 2p": 33, "Ba 5d": 4, "the rest": 3}, "shares_of_the_highest_filled_state_percent": {"O 2p": 57, "Ru 4d": 38, "Ba 5d": 2, "the rest": 2}, "shares_of_the_lowest_empty_state_percent": {"Ru 4d": 64, "O 2p": 27, "Ba 5d": 6, "the rest": 3}}, "structure": {"cell": {"a": 5.773, "c": 14.167}, "sites": [["Ba", "2b", 0, 0, 0.25], ["Ba", "4f", "1/3", "2/3", 0.0904], ["Mg", "2a", 0, 0, 0], ["Ru", "4f", "1/3", "2/3", 0.6536], ["O", "6h", 0.5165, 0.033, 0.25], ["O", "12k", 0.1717, 0.3434, 0.5833]], "relaxed_in": "r²SCAN", "starting_structure": "a calculated one from the Materials Project"}, "ground_state": {"method": "r²SCAN", "program": "our DFT code", "energy_above_hull_meV_per_atom": 0, "magnetic_order": "antiferromagnetic"}, "notes_on_the_results": {"notes": ["The highest energy at which Ba 5p holds most of the states is −10.84 eV, and the next band begins 4.60 eV above that.", "The remaining notes are on the crystal's structure and ground state.", "Against the structure on which the magnetic orders were first compared, the lowest one's relaxation strains the crystal by up to 1.8% and shifts atoms by up to 0.11 Å.", "Without a U, the gap in r²SCAN of a compound with moments on an open d shell can be several times too narrow.", "The ground state leaves out spin–orbit coupling, which is strong on Ru, and can change or remove the moments, and with them the order and any gap."]}, "run_times": {"this_property": ["Our DFT code, r²SCAN single point with density of states, 2 runs (30 atoms, 75 k-points, 484-point k-mesh for the density of states, spin-polarised): 1.8 to 2.1 min each on 16 vCPUs (AMD EPYC).", "Of these, the runs added for the analysis of the shells (methods run: r²SCAN) used 29 vCPU-minutes.", "Of these, the runs added for the analysis of the band edges (methods run: r²SCAN) used 33 vCPU-minutes.", "A calculation may also rest on runs that weren't added for it."]}}